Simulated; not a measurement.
{"formula": "Zr8C3Sb2N3", "space_group": "P-3m1", "property": "orbital make-up of the electronic states", "method": {"name": "r²SCAN, with Löwdin's projections of the states", "program": "our DFT code", "known_error": "In our tests on 61 crystals, our DFT code and VASP agreed within 0.05 eV on a centre and 1 point on a share nine times in ten, but another choice of orbitals often changes a share by 10 to 60% of itself, and typically moves a centre by 0.1 eV, or by 0.3 for an early metal's d and 0.7 for a metal's p."}, "notes": ["Our DFT code projects the states on free atoms' orbitals, made orthogonal by Löwdin's method, and our own script averages over energy, so counts and shares are approximate.", "A shell's centre is the mean energy of the middle 80% of its filled states, over all its element's atoms, and its marks are the means around their 10% and 90% points. Its count includes its share of the bonds, so a formally empty shell has one too.", "What a shell has below the lowest energy that is counted, as in the 2s bands of N, O and F, is left out, so its count can be short.", "Energies are from the Fermi level, and states are counted down to −12 eV, or −17 for Sb 5s. A shell may have gaps between its marks, so its centre is a mean and needn't be a level. Weight in a distant band can pull a mark far out, and the centre too.", "Densities of states are of both spins, and are converged to about 5%, except beside narrow peaks and in dips. Those at the Fermi level are averaged over about 0.1 eV, so beside a steep edge they take in its tail.", "The rest of the states lies in shells that aren't named, such as most elements' outer s, or in no orbital, as between the atoms. Most metals' empty p shells aren't projected on, so their neighbours' counts and shares take in part of that weight.", "These states are calculated without spin–orbit coupling, which would split Sb 5p."], "structure": {"cell": {"a": 3.359, "c": 24.614}, "sites": [["Zr", "2c", 0, 0, 0.1599], ["Zr", "2c", 0, 0, 0.3461], ["Zr", "2d", "1/3", "2/3", 0.0534], ["Zr", "2d", "1/3", "2/3", 0.4459], ["C", "1a", 0, 0, 0], ["C", "2d", "1/3", "2/3", 0.8879], ["Sb", "2d", "1/3", "2/3", 0.2535], ["N", "1b", 0, 0, 0.5], ["N", "2d", "1/3", "2/3", 0.6039]], "relaxed_in": "r²SCAN", "starting_structure": "a calculated one from the Open Quantum Materials Database"}, "values": {"filled_shells": {"Zr 4d": {"electrons_per_atom": 2.8, "centre_eV": -3.45, "lower_mark_eV": -7.7, "upper_mark_eV": -0.7}, "C 2p": {"electrons_per_atom": 3.3, "centre_eV": -3.24, "lower_mark_eV": -4.7, "upper_mark_eV": -2.1}, "Sb 5s": {"electrons_per_atom": 1.6, "centre_eV": -10.21, "lower_mark_eV": -12.1, "upper_mark_eV": -6.1}, "Sb 5p": {"electrons_per_atom": 3.5, "centre_eV": -3.75, "lower_mark_eV": -6.6, "upper_mark_eV": -1.0}, "N 2p": {"electrons_per_atom": 4.1, "centre_eV": -5.24, "lower_mark_eV": -6.5, "upper_mark_eV": -3.7}}, "states_at_the_fermi_level_per_eV_per_atom": 0.41, "mean_states_per_eV_per_atom_in_ranges_from_the_fermi_level": {"−1.5 to 0 eV": 0.27, "−0.3 to 0 eV": 0.33, "0 to 0.3 eV": 0.41, "0 to 1.5 eV": 0.46}, "shares_at_the_fermi_level_percent": {"Zr 4d": 66, "Sb 5p": 20, "N 2p": 5, "C 2p": 4, "Sb 5s": 1, "the rest": 4}, "states_at_the_fermi_level_per_eV_per_atom_of_its_element": {"Zr 4d": 0.54, "C 2p": 0.093, "Sb 5s": 0.031, "Sb 5p": 0.65, "N 2p": 0.1}}, "ground_state": {"method": "r²SCAN", "program": "our DFT code", "energy_above_hull_meV_per_atom": 101, "magnetic_order": "none"}, "notes_on_the_results": {"notes": ["Within 1.5 eV of the Fermi level the density of states, per eV and atom and averaged over about 0.1 eV, is highest (0.60) at +1.30 eV. Within 1.5 eV of the Fermi level it is lowest (0.19) at −0.55 eV."]}, "run_times": {"this_property": ["Our DFT code, r²SCAN single point with density of states (16 atoms, 432 k-points, 1,587-point k-mesh for the density of states): 32 s on 16 vCPUs (AMD EPYC)."]}}